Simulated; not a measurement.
{"material": "amorphous Ga₀.₆Al₀.₄O₁.₅ on 3C-SiC", "family": "amorphous insulators on silicon, germanium and other cubic channels", "design": {"channel": "3C-SiC", "host": "Ga", "guest": "Al", "share": 0.4, "nitrogen": 0}, "what": "one cell of amorphous Ga₀.₆Al₀.₄O₁.₅", "formula": "Al20Ga30O75", "method": "Quenched from the melt with the learned potential PET-MAD, which also gave the vibrations, and relaxed with its cell in r²SCAN (our DFT code). The gap with vibrations is from one snapshot, so its difference from the gap at rest is noisy. A gap is at Γ. It passes over one filled level for every 20 anions, and up to as many empty ones that are spread over fewer than ten atoms. The optical permittivity is from r²SCAN in VASP.", "check_against_measurements": {"summary": "This method failed its check, against internal photoemission from one group on 12 channels and photoemission from seven groups on silicon. Between channels, a change in the insulator's conduction edge over the channel's valence edge was 0.68 eV off (root mean square), where 0.5 was allowed and predicting no change gives 0.70. A change of insulator was 0.69 eV off for electrons, against 0.64, and 0.87 for holes, against 0.92. Without silica, both were about twice as far off as predicting no change. Against internal photoemission, the conduction edges of insulators other than silica lay 0.5 eV too low on silicon, on average, and 0.5 eV too high on germanium. Barriers for holes were 0.7 eV too high on average, and Al₂O₃'s and HfO₂'s on silicon 0.9 to 2.3 eV too high. Nine of the alloy channels weren't compared, SiGe among them. The channel's gap, which the barrier for electrons subtracts, is unchecked, as are the density, the permittivity and the bonds.", "properties": {}}, "caveats": ["By our own rule, a cell is partly crystallised if its cations' strongest Bragg peak is over half a perfect crystal's. Glassy ones have 0.15 to 0.4 of it, and some lie between.", "The hybrid's gaps of these glasses can miss those of real films by about 2 eV either way. Silica's is 9.9 eV against a measured 8.9 (Afanas'ev and Stesmans, 2000)."], "quench_ps": 14.4, "partly_crystallised": false, "density_g_cm3": 4.156, "optical_permittivity_zz": 3.026, "gap_ev": {"r2scan": 3.304, "hse06": 4.459, "dielectric_dependent_pbe0": 6.019, "dielectric_dependent_pbe0_with_vibrations": 5.778}, "cations": {"Al": {"anions_around": 4.4, "median_bond_angstrom": 1.791}, "Ga": {"anions_around": 4.433, "median_bond_angstrom": 1.891}}, "largest_force_left_ev_angstrom": 0.032, "structure_from_learned_potential": {"lattice_angstrom": [[11.555, 0.0, 0.0], [0.0, 11.555, 0.0], [0.0, 0.0, 11.555]], "sites_fractional": [["Ga", 0.1306, 0.8226, 0.7678], ["O", 0.8554, 0.5461, 0.8747], ["O", 0.372, 0.2851, 0.2602], ["O", 0.0196, 0.011, 0.9913], ["O", 0.0602, 0.8529, 0.6218], ["O", 0.0249, 0.4558, 0.0452], ["O", 0.4017, 0.2452, 0.9695], ["Ga", 0.7835, 0.6571, 0.4543], ["O", 0.6205, 0.658, 0.4197], ["O", 0.7636, 0.386, 0.9934], ["O", 0.3484, 0.1974, 0.4753], ["O", 0.5367, 0.1039, 0.1278], ["O", 0.1622, 0.9329, 0.3924], ["O", 0.0608, 0.2089, 0.104], ["Ga", 0.6211, 0.0735, 0.7876], ["O", 0.7766, 0.7989, 0.3456], ["Ga", 0.6981, 0.5166, 0.8577], ["Al", 0.1667, 0.9512, 0.9681], ["Ga", 0.9237, 0.6896, 0.9114], ["Ga", 0.0275, 0.4482, 0.2096], ["O", 0.9734, 0.6021, 0.2539], ["Ga", 0.4653, 0.8589, 0.5525], ["Ga", 0.1632, 0.5716, 0.046], ["Al", 0.3731, 0.1128, 0.8959], ["Ga", 0.6198, 0.7945, 0.3302], ["Ga", 0.454, 0.2383, 0.1335], ["Al", 0.9486, 0.7166, 0.1556], ["O", 0.5458, 0.7701, 0.6486], ["O", 0.971, 0.326, 0.5992], ["Al", 0.0431, 0.6, 0.3914], ["Al", 0.758, 0.9171, 0.8814], ["Al", 0.6687, 0.4542, 0.0933], ["O", 0.6936, 0.2526, 0.2605], ["O", 0.117, 0.2227, 0.3645], ["Ga", 0.2609, 0.1822, 0.3351], ["Ga", 0.7696, 0.2215, 0.9443], ["Al", 0.1204, 0.5631, 0.7741], ["O", 0.1699, 0.9248, 0.1304], ["O", 0.3295, 0.136, 0.7473], ["O", 0.947, 0.0657, 0.2661], ["Ga", 0.3191, 0.4303, 0.6069], ["O", 0.9225, 0.9359, 0.4694], ["Al", 0.8614, 0.9357, 0.3256], ["O", 0.1863, 0.5498, 0.6335], ["Ga", 0.6838, 0.1158, 0.1743], ["O", 0.0401, 0.6844, 0.0369], ["Al", 0.2997, 0.7034, 0.9084], ["O", 0.9521, 0.6815, 0.4749], ["O", 0.4184, 0.01, 0.5627], ["O", 0.1175, 0.1044, 0.5926], ["Ga", 0.3235, 0.9496, 0.1577], ["Al", 0.5035, 0.654, 0.743], ["O", 0.9154, 0.2679, 0.8956], ["Al", 0.9312, 0.8073, 0.557], ["Al", 0.4094, 0.717, 0.1627], ["O", 0.6208, 0.2363, 0.8696], ["O", 0.9036, 0.3528, 0.2496], ["O", 0.6364, 0.5761, 0.0053], ["O", 0.1898, 0.328, 0.6209], ["Ga", 0.0763, 0.9804, 0.5121], ["O", 0.6543, 0.858, 0.9816], ["O", 0.3128, 0.654, 0.0605], ["Al", 0.5204, 0.3336, 0.9354], ["Ga", 0.759, 0.3867, 0.3351], ["O", 0.7903, 0.7566, 0.5897], ["O", 0.5715, 0.1658, 0.6694], ["O", 0.5508, 0.1638, 0.4198], ["O", 0.6541, 0.6399, 0.7672], ["Ga", 0.2437, 0.8035, 0.3788], ["Al", 0.6968, 0.1666, 0.3896], ["O", 0.7299, 0.0327, 0.313], ["O", 0.5758, 0.4053, 0.4052], ["O", 0.7216, 0.3862, 0.6934], ["O", 0.035, 0.6886, 0.788], ["O", 0.4434, 0.3256, 0.6369], ["Ga", 0.0931, 0.3218, 0.4847], ["O", 0.3436, 0.8162, 0.26], ["O", 0.6727, 0.9211, 0.7509], ["Al", 0.9321, 0.4221, 0.9284], ["O", 0.7821, 0.265, 0.4622], ["Ga", 0.9302, 0.2071, 0.1924], ["O", 0.5727, 0.7345, 0.1875], ["O", 0.2729, 0.7512, 0.7428], ["Ga", 0.5583, 0.542, 0.3295], ["O", 0.5438, 0.3667, 0.0816], ["O", 0.2865, 0.0446, 0.9962], ["O", 0.7603, 0.0687, 0.8786], ["Ga", 0.8203, 0.374, 0.5726], ["O", 0.5493, 0.4367, 0.8281], ["Ga", 0.6748, 0.7195, 0.0637], ["O", 0.4916, 0.017, 0.8702], ["O", 0.8057, 0.493, 0.4574], ["Al", 0.418, 0.1617, 0.6188], ["O", 0.3464, 0.0551, 0.2807], ["O", 0.4526, 0.7281, 0.8715], ["Ga", 0.4514, 0.0424, 0.4039], ["O", 0.4183, 0.5868, 0.2647], ["O", 0.0399, 0.4378, 0.8058], ["O", 0.1112, 0.2053, 0.8157], ["O", 0.1942, 0.81, 0.9281], ["O", 0.9475, 0.8573, 0.2146], ["O", 0.4104, 0.5664, 0.6597], ["O", 0.8296, 0.7124, 0.0624], ["O", 0.1506, 0.9778, 0.8082], ["Ga", 0.2766, 0.5246, 0.3187], ["Al", 0.1797, 0.0996, 0.7275], ["O", 0.6909, 0.5013, 0.2344], ["Ga", 0.4502, 0.3121, 0.4104], ["Al", 0.0684, 0.3182, 0.7195], ["O", 0.8349, 0.7996, 0.8314], ["Al", 0.5846, 0.3217, 0.7138], ["O", 0.0738, 0.4527, 0.3946], ["O", 0.1865, 0.4888, 0.1901], ["O", 0.531, 0.8992, 0.4072], ["Ga", 0.2906, 0.6675, 0.6135], ["O", 0.2202, 0.5676, 0.8894], ["O", 0.4204, 0.856, 0.0698], ["Ga", 0.0295, 0.9854, 0.1562], ["Ga", 0.4994, 0.8722, 0.9367], ["Al", 0.6999, 0.7762, 0.7076], ["O", 0.3395, 0.7707, 0.5063], ["O", 0.1866, 0.6529, 0.3788], ["Ga", 0.0322, 0.1704, 0.954], ["O", 0.81, 0.1517, 0.0867], ["O", 0.3333, 0.4369, 0.4424]]}, "structure_after_r2scan": {"lattice_angstrom": [[11.678, 0.113, -0.232], [0.113, 11.477, 0.186], [-0.232, 0.186, 11.43]], "sites_fractional": [["Ga", 0.1296, 0.8222, 0.7698], ["O", 0.8643, 0.5408, 0.8911], ["O", 0.3649, 0.287, 0.2534], ["O", 0.0153, 0.0048, 0.9868], ["O", 0.0637, 0.8523, 0.6182], ["O", 0.0422, 0.4507, 0.0511], ["O", 0.3953, 0.2501, 0.957], ["Ga", 0.7908, 0.6547, 0.4581], ["O", 0.6296, 0.6576, 0.4277], ["O", 0.7295, 0.3823, 0.9928], ["O", 0.3486, 0.1981, 0.4726], ["O", 0.5334, 0.1133, 0.1201], ["O", 0.1551, 0.9366, 0.3834], ["O", 0.0599, 0.1935, 0.102], ["Ga", 0.6128, 0.069, 0.7817], ["O", 0.7787, 0.7998, 0.3425], ["Ga", 0.7059, 0.5165, 0.883], ["Al", 0.1642, 0.9494, 0.9675], ["Ga", 0.9274, 0.6892, 0.9141], ["Ga", 0.0378, 0.4493, 0.2192], ["O", 0.9781, 0.6024, 0.2578], ["Ga", 0.4691, 0.8543, 0.5576], ["Ga", 0.1714, 0.5743, 0.0515], ["Al", 0.3713, 0.1124, 0.8941], ["Ga", 0.6229, 0.7964, 0.3353], ["Ga", 0.4433, 0.2445, 0.1255], ["Al", 0.9538, 0.719, 0.1573], ["O", 0.5485, 0.7553, 0.6532], ["O", 0.9702, 0.3227, 0.597], ["Al", 0.0486, 0.599, 0.3992], ["Al", 0.7572, 0.9178, 0.882], ["Al", 0.65, 0.4493, 0.1037], ["O", 0.6899, 0.2645, 0.249], ["O", 0.1172, 0.2256, 0.3529], ["Ga", 0.2599, 0.1821, 0.3285], ["Ga", 0.7608, 0.2289, 0.9356], ["Al", 0.1277, 0.5683, 0.7731], ["O", 0.1716, 0.9242, 0.1304], ["O", 0.3206, 0.1298, 0.7434], ["O", 0.9464, 0.0654, 0.2657], ["Ga", 0.3163, 0.4308, 0.6083], ["O", 0.9195, 0.9359, 0.4678], ["Al", 0.8599, 0.9371, 0.3207], ["O", 0.1874, 0.5534, 0.6325], ["Ga", 0.6806, 0.1248, 0.1657], ["O", 0.0439, 0.6856, 0.0407], ["Al", 0.3057, 0.701, 0.9101], ["O", 0.9558, 0.6786, 0.4806], ["O", 0.4207, 0.0075, 0.5632], ["O", 0.1128, 0.1079, 0.581], ["Ga", 0.3258, 0.9522, 0.1517], ["Al", 0.5147, 0.6272, 0.7543], ["O", 0.9099, 0.2782, 0.9022], ["Al", 0.9322, 0.8058, 0.5595], ["Al", 0.4154, 0.7197, 0.1666], ["O", 0.605, 0.2451, 0.8599], ["O", 0.9088, 0.3543, 0.24], ["O", 0.6369, 0.5811, 0.0176], ["O", 0.189, 0.3267, 0.6214], ["Ga", 0.0724, 0.9804, 0.504], ["O", 0.656, 0.858, 0.982], ["O", 0.3201, 0.6522, 0.0658], ["Al", 0.5089, 0.347, 0.926], ["Ga", 0.7778, 0.3863, 0.3289], ["O", 0.7945, 0.7547, 0.5936], ["O", 0.5671, 0.1624, 0.6582], ["O", 0.5488, 0.165, 0.4044], ["O", 0.6678, 0.6357, 0.778], ["Ga", 0.244, 0.8097, 0.3746], ["Al", 0.6926, 0.1721, 0.3803], ["O", 0.7296, 0.0383, 0.3064], ["O", 0.5687, 0.4011, 0.424], ["O", 0.7185, 0.3705, 0.6868], ["O", 0.0344, 0.6885, 0.789], ["O", 0.4332, 0.3213, 0.6524], ["Ga", 0.0926, 0.3085, 0.4836], ["O", 0.3465, 0.8175, 0.2606], ["O", 0.6681, 0.9179, 0.749], ["Al", 0.9592, 0.4237, 0.926], ["O", 0.7885, 0.2601, 0.453], ["Ga", 0.9312, 0.2071, 0.1866], ["O", 0.576, 0.7378, 0.1923], ["O", 0.2684, 0.7467, 0.7467], ["Ga", 0.5646, 0.5394, 0.3458], ["O", 0.5198, 0.3796, 0.0768], ["O", 0.2842, 0.0448, 0.9941], ["O", 0.7522, 0.0733, 0.8739], ["Ga", 0.8168, 0.3644, 0.5712], ["O", 0.5449, 0.459, 0.8235], ["Ga", 0.6805, 0.7208, 0.075], ["O", 0.4885, 0.0149, 0.8679], ["O", 0.8104, 0.4891, 0.457], ["Al", 0.4109, 0.1594, 0.6198], ["O", 0.3458, 0.0545, 0.2784], ["O", 0.4565, 0.7188, 0.8725], ["Ga", 0.4551, 0.0412, 0.4043], ["O", 0.4258, 0.592, 0.2757], ["O", 0.05, 0.4408, 0.8031], ["O", 0.1013, 0.2027, 0.8114], ["O", 0.1991, 0.8085, 0.9308], ["O", 0.9494, 0.8591, 0.2146], ["O", 0.4097, 0.5642, 0.6576], ["O", 0.8329, 0.7126, 0.065], ["O", 0.1425, 0.9782, 0.8056], ["Ga", 0.2854, 0.5361, 0.3237], ["Al", 0.172, 0.1003, 0.7222], ["O", 0.6854, 0.4993, 0.2425], ["Ga", 0.4452, 0.3126, 0.4044], ["Al", 0.0708, 0.3234, 0.7153], ["O", 0.8379, 0.803, 0.8334], ["Al", 0.5816, 0.3175, 0.7085], ["O", 0.0711, 0.4485, 0.398], ["O", 0.1931, 0.4953, 0.1998], ["O", 0.5359, 0.8978, 0.4137], ["Ga", 0.2932, 0.6708, 0.6153], ["O", 0.2246, 0.5658, 0.8948], ["O", 0.422, 0.8564, 0.0668], ["Ga", 0.034, 0.9874, 0.1599], ["Ga", 0.501, 0.8649, 0.9337], ["Al", 0.7008, 0.7714, 0.7088], ["O", 0.3377, 0.7789, 0.5092], ["O", 0.1884, 0.6568, 0.3837], ["Ga", 0.0242, 0.164, 0.9486], ["O", 0.8064, 0.1563, 0.0818], ["O", 0.3302, 0.4347, 0.4444]]}, "run_times": ["r²SCAN and HSE06 on the channel's crystal in our DFT code (8 atoms): 9 s on 16 vCPUs (AMD EPYC).", "melt, quench and vibrations of the glass with PET-MAD, 6 runs (125 atoms): 1,431 to 3,516 s each on 4 vCPUs (AMD EPYC, Intel Xeon).", "r²SCAN relaxation of the glass in our DFT code, 6 runs (125 atoms): 185 to 654 s each on 16 vCPUs (AMD EPYC, Intel Xeon).", "levels of the glass in our DFT code, once with HSE06 and twice with dielectric-dependent PBE0, 6 runs (125 atoms): 289 to 630 s each on 16 vCPUs (AMD EPYC, Intel Xeon).", "melt and quench of the insulator on the channel with PET-MAD, 10 runs (250 atoms): 720 to 1,575 s each on 16 vCPUs (AMD EPYC, Intel Xeon).", "r²SCAN relaxation of the stack in our DFT code, 10 runs (250 atoms): 101 to 225 s each on 16 vCPUs (AMD EPYC, Intel Xeon)."]}